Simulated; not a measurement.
{"formula": "MgSb2O2(PO4)2", "space_group": "P1", "property": "effective masses", "method": {"name": "r²SCAN without spin–orbit coupling or phonons, as the bare bands' conductivity masses, averaged over each edge's carriers at 300 K", "program": "The DFT code and BoltzTraP2 26.3.1", "known_error": "In our tests against HSE06 with spin–orbit coupling, r²SCAN's mean masses were 8% off for the electrons of 12 semiconductors and 13% off for the holes of nine, which were mostly too light."}, "notes": ["A carrier's mass is the harmonic mean over directions.", "The distance to the next band is the least at one k-point, among the states within 0.1 eV of the edge.", "Coordinates of k are in the reciprocal axes of the conventional cell.", "The remaining notes are on the crystal's structure and ground state.", "The gap in r²SCAN is typically 20 to 30% too narrow, by our tests."], "caution": "The crystal's structure or ground state is in some doubt; see the notes after the results.", "values": {"electron_mass_mₑ": 0.68, "electron_masses_by_direction_mₑ": {"at 8° from c": 0.37, "at 14° from the normal to the ac plane": 0.81, "at 17° from a": 2.1}, "electron_mass_within_layers_mₑ": 1.0, "electron_density_of_states_mass_mₑ": 0.81, "effective_density_of_conduction_states_at_300_K_per_cm3": 1.8e+19, "conduction_bottom_at": "zone-boundary point k = (0, 0, 0.5)", "distance_to_the_next_conduction_band_eV": 1.87, "hole_mass_mₑ": 2.0, "hole_masses_by_direction_mₑ": {"at 19° from [111]": 0.9, "along [01−1]": 3.4, "at 22° from [1−10]": 8.0}, "hole_mass_within_layers_mₑ": 2.3, "hole_density_of_states_mass_mₑ": 3.8, "effective_density_of_valence_states_at_300_K_per_cm3": 1.9e+20, "valence_top_at": "near k = (0.4, 0.04, 0.13)", "distance_to_the_next_valence_band_eV": 0.71}, "structure": {"cell": {"a": 5.412, "b": 5.403, "c": 7.944, "alpha": 105.78, "beta": 108.21, "gamma": 93.18}, "sites": [["Mg", "1a", 0, 0, 0], ["Sb", "1a", 0.2627, 0.5949, 0.7933], ["Sb", "1a", 0.2805, 0.6499, 0.3492], ["P", "1a", 0.5624, 0.2006, 0.0175], ["P", "1a", 0.9112, 1.0099, 0.5657], ["O", "1a", 0.017, 0.8879, 0.7267], ["O", "1a", 0.0559, 0.9284, 0.4254], ["O", "1a", 0.1518, 0.6816, -0.0003], ["O", "1a", 0.342, 0.5389, 0.5716], ["O", "1a", 0.3587, 0.2132, 0.1107], ["O", "1a", 0.5015, 0.3497, 0.87], ["O", "1a", 0.5719, 0.9079, 0.9093], ["O", "1a", 0.6156, 0.9263, 0.4713], ["O", "1a", 0.8485, 0.2858, 0.1429], ["O", "1a", 0.9533, 0.3065, 0.6511]], "relaxed_in": "r²SCAN", "starting_structure": "a calculated one from the Materials Project"}, "ground_state": {"method": "r²SCAN", "program": "dft", "energy_above_hull_meV_per_atom": 125, "magnetic_order": "none"}, "notes_on_the_results": {"notes": ["The remaining notes are on the crystal's structure and ground state.", "Learned potentials relaxed some other structures of this formula and put them higher, and DFT didn't calculate them, so one may still be lower."]}, "run_times": {"this_property": ["r²SCAN single point with band energies, 5 runs (15 atoms, 54 k-points): from 14 s (bands at 141 k-points) to 24 s (bands at 289 k-points) on 16 vCPUs (AMD EPYC), summing to 93 s.", "r²SCAN single point with band energies (15 atoms, 54 k-points, bands at 1 k-point): 16 s on 4 vCPUs (AMD EPYC).", "BoltzTraP2, band interpolation and Boltzmann transport (15 atoms, 2 bands, 650 irreducible k-points): 9 s on 4 vCPUs (AMD EPYC).", "Together these used 26 vCPU-minutes."]}}